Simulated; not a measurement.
{"formula": "Fr3Co2Br8", "space_group": "R-3m", "property": "Bader charges", "method": {"name": "r²SCAN+U+rVV10 (U = 2.3 eV on Co), with Bader's analysis of the density", "program": "our DFT code", "known_error": "In our tests on over 100 crystals, our DFT code's and VASP's mean charges of an element differed by 0.01 e in the median, and by about 0.3 e at most, in perchlorates, where our DFT code's match a calculation with all the electrons."}, "notes": ["A Bader charge is not an oxidation state: in a salt it's usually smaller, and in an alloy it also counts how the atoms share the space.", "Our own script averages the atoms' charges, and gives any maximum of the density on a bond between two like atoms of a non-metal or metalloid to those atoms.", "Electrons between the atoms, as in an electride, count as an atom's unless the density has a maximum there.", "The values leave out spin–orbit coupling.", "The remaining notes are on the crystal's structure and ground state.", "Nearly all the compounds of Fr from which the hull is built are copies of like elements' compounds, so a missing competing phase is likelier than usual.", "r²SCAN+U+rVV10 can choose the wrong magnetic order, or give one to a crystal that really has none."], "caution": "The crystal's structure or ground state is in some doubt; see the notes after the results.", "structure": {"cell": {"a": 7.426, "c": 30.248}, "sites": [["Fr", "3a", 0, 0, 0], ["Fr", "6c", 0, 0, 0.2083], ["Co", "6c", 0, 0, 0.4064], ["Br", "6c", 0, 0, 0.3279], ["Br", "18h", 0.1623, 0.8377, 0.1035]], "relaxed_in": "r²SCAN+U+rVV10 (U = 2.3 eV on Co)", "starting_structure": "a guess, made by putting other elements into another crystal's structure, with its cell estimated from like compounds, by learned potentials and a fit to DFT's volumes"}, "values": {"mean_charges_e": {"Fr": 0.87, "Co": 1.07, "Br": -0.59}, "mean_basin_volumes_Å3": {"Fr": 42.9, "Co": 13.6, "Br": 40.6}}, "ground_state": {"method": "r²SCAN+U+rVV10", "program": "our DFT code", "energy_above_hull_meV_per_atom": 66, "magnetic_order": "ferromagnetic", "kind_of_order_is_decided_in_this_method": false}, "notes_on_the_results": {"notes": ["The remaining notes are on the crystal's structure and ground state.", "The magnetic order is undecided, since the lowest states are too close to rank with confidence.", "The crystal comes out as a metal with its U, which suits insulators: a U favours moments, and an order of charges or orbitals that would open a gap can be missed."]}, "run_times": {"this_property": ["Our DFT code, r²SCAN+U+rVV10 single point with Bader charges (13 atoms, 196 k-points, spin-polarised): 89 s on 16 vCPUs (Intel Xeon)."]}}